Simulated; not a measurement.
{"formula": "Ba2NiAgZn6", "space_group": "Fm-3m", "property": "orbital make-up of the electronic states", "method": {"name": "r²SCAN, with Löwdin's projections of the states", "program": "our DFT code", "known_error": "In our tests on 61 crystals, our DFT code and VASP agreed within 0.05 eV on a centre and 1 point on a share nine times in ten, but another choice of orbitals often changes a share by 10 to 60% of itself, and typically moves a centre by 0.1 eV, or by 0.3 for an early metal's d and 0.7 for a metal's p."}, "notes": ["Our DFT code projects the states on free atoms' orbitals, made orthogonal by Löwdin's method, and our own script averages over energy, so counts and shares are approximate.", "A shell's centre is the mean energy of the middle 80% of its filled states, over all its element's atoms, and its marks are the means around their 10% and 90% points. Its count includes its share of the bonds, so a formally empty shell has one too.", "In our tests against measurement (in arXiv:1505.05245 and arXiv:2007.11150), r²SCAN put the d states of Zn and Cd 1.6 to 3.2 eV too high.", "Energies are from the Fermi level, and states are counted down to −12 eV, or −17 for Ba 5p and Zn 3d. A shell may have gaps between its marks, so its centre is a mean and needn't be a level. Weight in a distant band can pull a mark far out, and the centre too.", "Densities of states are of both spins, and are converged to about 5%, except beside narrow peaks and in dips. Those at the Fermi level are averaged over about 0.1 eV, so beside a steep edge they take in its tail.", "The rest of the states lies in shells that aren't named, such as most elements' outer s, or in no orbital, as between the atoms. Most metals' empty p shells aren't projected on, so their neighbours' counts and shares take in part of that weight.", "The empty d shell of Ba is projected on for the shares, and not for the counts.", "The d shell of Ba is wide enough to take in part of the neighbours' states, so its weight at the Fermi level can be too high.", "These states are calculated without spin–orbit coupling, which would split Ba 5p."], "values": {"filled_shells": {"Ba 5p": {"electrons_per_atom": 6.0, "centre_eV": -14.18, "lower_mark_eV": -14.3, "upper_mark_eV": -14.1}, "Ni 3d": {"electrons_per_atom": 9.1, "centre_eV": -2.3, "lower_mark_eV": -3.2, "upper_mark_eV": -1.6}, "Ag 4d": {"electrons_per_atom": 9.8, "centre_eV": -5.47, "lower_mark_eV": -6.8, "upper_mark_eV": -5.1}, "Zn 3d": {"electrons_per_atom": 10.0, "centre_eV": -7.46, "lower_mark_eV": -7.7, "upper_mark_eV": -7.2}}, "states_at_the_fermi_level_per_eV_per_atom": 0.57, "mean_states_per_eV_per_atom_in_ranges_from_the_fermi_level": {"−1.5 to 0 eV": 0.36, "−0.3 to 0 eV": 0.37, "0 to 0.3 eV": 0.72, "0 to 1.5 eV": 0.5}, "shares_at_the_fermi_level_percent": {"Ba 5d": 59, "Ni 3d": 9, "Ag 4d": 1, "Zn 3d": 1, "the rest": 31}, "states_at_the_fermi_level_per_eV_per_atom_of_its_element": {"Ba 5d": 1.67, "Ni 3d": 0.49, "Ag 4d": 0.06, "Zn 3d": 0.008}}, "structure": {"cell": {"a": 9.696}, "sites": [["Ba", "8c", 0.25, 0.25, 0.25], ["Ni", "4a", 0, 0, 0], ["Ag", "4b", 0.5, 0.5, 0.5], ["Zn", "24e", 0.2379, 0, 0]], "relaxed_in": "r²SCAN", "starting_structure": "a calculated one from the Alexandria database"}, "ground_state": {"method": "r²SCAN", "program": "our DFT code", "energy_above_hull_meV_per_atom": 117, "magnetic_order": "none"}, "notes_on_the_results": {"notes": ["Within 1.5 eV of the Fermi level the density of states, per eV and atom and averaged over about 0.1 eV, is highest (0.76) at +0.15 eV. It stays above half of that from −0.13 to +0.38 eV. Within 1.5 eV of the Fermi level it is lowest (0.27) at −0.30 eV."]}, "run_times": {"this_property": ["Our DFT code, r²SCAN single point with density of states, 2 runs (10 atoms, 7×7×7 k-mesh, 12×12×12 k-mesh for the density of states): 50 to 60 s each on 4 vCPUs (Intel Xeon).", "Of these, the runs added for the analysis of the shells (methods run: r²SCAN) used 3.3 vCPU-minutes.", "Of these, the runs added for the analysis of the Fermi level (methods run: r²SCAN) used 4.0 vCPU-minutes.", "A calculation may also rest on runs that weren't added for it."]}}